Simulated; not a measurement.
{"formula": "Li2MgBr4", "space_group": "Cmmm", "property": "point defect", "of": {"defect": "Na on Mg's site"}, "method": {"name": "HSE06 supercell at one k-point, with the atoms held where r²SCAN left them after a search in PBEsol, and corrected for its size", "program": "VASP 6.6.1, with our DFT code for the band gap and the permittivities, and pydefect 0.10.1 for the correction", "known_error": "Only two deep acceptors' levels were checked, which were 0.06 and 0.13 eV deeper than measured; it binds localised holes less deeply than our study in r²SCAN, by up to 2 eV in the widest gaps."}, "notes": ["Charges from +1 to −1 were calculated, in a supercell of 56 atoms whose images lie 11.0 Å apart. There, at one mean-value k-point, away from Γ, VASP relaxed eight defect structures with PBEsol, and then, with r²SCAN, the best at each charge that the defect held. A relaxation stops, often at its first step in the second functional, once it is predicted to gain under 4 meV more in the first or 8 meV in the second, and that gain is counted. One that runs out of steps may have up to 50 meV left. The size correction (after Kumagai and Oba) uses a static permittivity of 9.3 to 10.4 by axis.", "Only the nearest neighbours are listed, so longer bonds may be left out.", "The remaining notes are on the crystal's structure and ground state.", "The gap of a halide in r²SCAN is typically 25 to 35% too narrow, by our tests."], "caution": "Some of these results are doubtful; see the notes after them.", "structure": {"cell": {"a": 7.791, "b": 11.025, "c": 3.864}, "sites": [["Li", "4e", 0.25, 0.25, 0], ["Mg", "2c", 0.5, 0, 0.5], ["Br", "4g", 0.2615, 0, 0], ["Br", "4j", 0, 0.2579, 0.5]], "relaxed_in": "r²SCAN", "starting_structure": "a calculated one from the Materials Project"}, "values": {"host_band_gap_eV": 5.8, "stable_charges": [0, -1], "further_charges_may_be_stable": true, "transition_levels": [{"charges": "0/-1", "above_valence_band_eV": null, "below_conduction_band_eV": null}]}, "ground_state": {"method": "r²SCAN", "program": "our DFT code", "energy_above_hull_meV_per_atom": 2, "magnetic_order": "none"}, "notes_on_the_results": {"notes": ["VASP then ran HSE06 on two of the defect's structures and on the perfect cell, with the atoms held. Those are the states that were stable in r²SCAN or might become so, and the hybrid hasn't tested any other charge. The valence-band top is the perfect cell's highest level, moved by r²SCAN's step from its k-point to the true top, and the gap of 5.8 eV is HSE06's by our DFT code.", "As the Fermi level rises through the gap, the defect's charge goes from 0 to −1. (0/−1) isn't settled: at a charge of 0, the study in r²SCAN, with self-interaction taken out, traps its hole, and the hybrid binds it less than that study does, and by under 0.6 eV if at all, on a structure from that study. It isn't known whether the defect can turn positive.", "Counting from the valence-band top, the study from r²SCAN's energies, in the same gap, has (0/−1) at 1.33 eV. That study's energy at a charge of 0 isn't plain r²SCAN's, whose self-interaction tends to spread a carrier. The trapped hole's energy is taken from its orbital, as calculated in the same structure without that carrier.", "At a charge of −1, it has 6 Br at 2.85 Å, where Mg had 6 Br at 2.68 Å.", "With self-interaction taken out, the study in r²SCAN traps a hole 1.33 eV from the valence-band top, at a charge of 0. Methods can differ by half an eV or more on such a carrier, even on one structure.", "These further numbers aren't settled. A state at a charge of 0 isn't counted, since a carrier is bound less than in r²SCAN with its self-interaction taken out. If it is counted, then by HSE06's own states, at 0 and −1, (0/−1) lies 0.47 eV above the valence-band top.", "No starting structure put a second hole into the first one's distortion, so a state with two may lie lower than any here, which would deepen its level or add one.", "HSE06 often makes so wide a gap too narrow, by a few tenths of an eV or, in the widest, by over 2 eV, so levels may lie further from one edge or both than is given, and one just inside the true gap may be missed.", "The remaining notes are on the crystal's structure and ground state.", "Learned potentials relaxed some other structures of this formula and put them higher, and DFT didn't calculate them, so one may still be lower."]}, "run_times": {"this_property": ["Our DFT code, r²SCAN single point (7 atoms, 54 k-points): 5 s on 4 vCPUs (Intel Xeon).", "Our DFT code, HSE06 single point with band energies (7 atoms, 45 k-points, bands at 1 k-point): 10 s on 16 vCPUs (Intel Xeon).", "Our DFT code, r²SCAN single point with band energies (7 atoms, 128 k-points, bands at 4 k-points): 6 s on 4 vCPUs (Intel Xeon).", "Our DFT code, r²SCAN DFPT Γ-point phonons, permittivity and Born charges with their ground state (7 atoms, 54 k-points, further k-points of its own for the field's response): 15 s on 16 vCPUs (AMD EPYC).", "pydefect, finite-size charge corrections, 12 runs: 2 to 3 s each on 4 vCPUs (AMD EPYC), summing to 28 s.", "Its runs, timed or not, include those on the perfect crystal, and the semilocal search for the defect's structures."]}}